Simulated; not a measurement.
{"formula": "La2NiAu3Al4", "space_group": "P-4m2", "property": "orbital make-up of the electronic states", "method": {"name": "r²SCAN, with Löwdin's projections of the states", "program": "our DFT code", "known_error": "In our tests on 61 crystals, our DFT code and VASP agreed within 0.05 eV on a centre and 1 point on a share nine times in ten, but another choice of orbitals often changes a share by 10 to 60% of itself, and typically moves a centre by 0.1 eV, or by 0.3 for an early metal's d and 0.7 for a metal's p."}, "notes": ["Our DFT code projects the states on free atoms' orbitals, made orthogonal by Löwdin's method, and our own script averages over energy, so counts and shares are approximate.", "A shell's centre is the mean energy of the middle 80% of its filled states, over all its element's atoms, and its marks are the means around their 10% and 90% points. Its count includes its share of the bonds, so a formally empty shell has one too.", "Energies are from the Fermi level, and states are counted down to −12 eV, or −17 for La 5d and Al 3p. A shell may have gaps between its marks, so its centre is a mean and needn't be a level. Weight in a distant band can pull a mark far out, and the centre too.", "Densities of states are of both spins, and are converged to about 5%, except beside narrow peaks and in dips. Those at the Fermi level are averaged over about 0.1 eV, so beside a steep edge they take in its tail.", "The rest of the states lies in shells that aren't named, such as most elements' outer s, or in no orbital, as between the atoms. Most metals' empty p shells aren't projected on, so their neighbours' counts and shares take in part of that weight.", "The d shell of La is wide enough to take in part of the neighbours' states, so its weight in the filled states and at the Fermi level can be too high.", "The f shell of La is empty in the free atom, so its count is mixed in from other states, and its weight in the filled states and at the Fermi level depends much on the projection.", "These states are calculated without spin–orbit coupling, which would split Au 5d."], "structure": {"cell": {"a": 4.387, "c": 10.441}, "sites": [["La", "2g", 0, 0.5, 0.2439], ["Ni", "1a", 0, 0, 0], ["Au", "1b", 0.5, 0.5, 0], ["Au", "2g", 0, 0.5, 0.6345], ["Al", "1c", 0.5, 0.5, 0.5], ["Al", "1d", 0, 0, 0.5], ["Al", "2g", 0, 0.5, 0.8816]], "relaxed_in": "r²SCAN", "starting_structure": "a calculated one from the Alexandria database"}, "values": {"filled_shells": {"La 5d": {"electrons_per_atom": 2.2, "centre_eV": -2.34, "lower_mark_eV": -6.5, "upper_mark_eV": -0.2}, "La 4f": {"electrons_per_atom": 0.2, "centre_eV": -1.89, "lower_mark_eV": -5.6, "upper_mark_eV": -0.2}, "Ni 3d": {"electrons_per_atom": 8.9, "centre_eV": -1.63, "lower_mark_eV": -2.3, "upper_mark_eV": -0.7}, "Au 5d": {"electrons_per_atom": 9.5, "centre_eV": -5.53, "lower_mark_eV": -6.4, "upper_mark_eV": -4.4}, "Al 3p": {"electrons_per_atom": 2.3, "centre_eV": -2.89, "lower_mark_eV": -6.7, "upper_mark_eV": -0.4}}, "states_at_the_fermi_level_per_eV_per_atom": 0.57, "mean_states_per_eV_per_atom_in_ranges_from_the_fermi_level": {"−1.5 to 0 eV": 0.67, "−0.3 to 0 eV": 0.6, "0 to 0.3 eV": 0.59, "0 to 1.5 eV": 0.4}, "shares_at_the_fermi_level_percent": {"Al 3p": 35, "La 5d": 34, "Ni 3d": 12, "Au 5d": 5, "La 4f": 3, "the rest": 11}, "states_at_the_fermi_level_per_eV_per_atom_of_its_element": {"La 5d": 0.99, "La 4f": 0.079, "Ni 3d": 0.69, "Au 5d": 0.1, "Al 3p": 0.5}}, "ground_state": {"method": "r²SCAN", "program": "our DFT code", "energy_above_hull_meV_per_atom": 50, "magnetic_order": "none"}, "repeats": [{"of": "the analysis of the shells", "report": ["Our own script projected VASP's r²SCAN states of our DFT code's structure on free atoms' orbitals, made orthogonal by Löwdin's method, so counts and shares are approximate.", "Filled states per atom, of the shells that this analysis covers, with their centre, and in brackets their mean energies around the 10% and the 90% mark: La 5d, 2.2 electrons at −2.35 eV (−6.53 to −0.24); La 4f, 0.2 electrons at −1.94 eV (−5.71 to −0.22); Ni 3d, 8.9 electrons at −1.63 eV (−2.28 to −0.72); Au 5d, 9.5 electrons at −5.56 eV (−6.42 to −4.45); Al 3p, 2.3 electrons at −2.89 eV (−6.71 to −0.39).", "Energies are from the Fermi level, and states are counted down to −12 eV, or −17 for La 5d and Al 3p. A shell may have gaps between its marks, and a little weight in a distant band can pull either one far out. The d shell of La is wide enough to take in part of its neighbours' states, so its count can be too high. The f shell of La is empty in the free atom, so what is counted in it is mixed in from other states, and depends much on the projection."]}, {"of": "the analysis of the Fermi level", "report": ["Our own script projected VASP's r²SCAN states of our DFT code's structure on free atoms' orbitals, made orthogonal by Löwdin's method, so counts and shares are approximate.", "States at the Fermi level, per eV and per atom of each element: La 5d 0.955, La 4f 0.079, Ni 3d 0.661, Au 5d 0.094 and Al 3p 0.485. So the states there are 35% La 5d, 3% La 4f, 12% Ni 3d, 5% Au 5d, 35% Al 3p and 10% in other orbitals. The d shell of La is wide enough to take in part of its neighbours' states, so its share can be too high.", "All the states, of both spins, per eV and atom: 0.553 at the Fermi level. Below it they average 0.601 over 0.3 eV and 0.672 over 1.5 eV, and above it 0.595 and 0.404.", "Within 1.5 eV of the Fermi level, and averaged over about 0.1 eV, that density is highest (0.82) at the lower end of that range. It is lowest (0.30) at +1.40 eV."]}], "notes_on_the_results": {"notes": ["Within 1.5 eV of the Fermi level the density of states, per eV and atom and averaged over about 0.1 eV, is highest (0.83) at the lower end of that range. Within 1.5 eV of the Fermi level it is lowest (0.30) at +1.40 eV."]}, "run_times": {"this_property": ["Our DFT code, r²SCAN single point with density of states (10 atoms, 256 k-points, 1,575-point k-mesh for the density of states): 20 s on 16 vCPUs (AMD EPYC)."]}}